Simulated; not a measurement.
{"formula": "Ni6In2N", "space_group": "P4/mmm", "property": "orbital make-up of the electronic states", "method": {"name": "r²SCAN, with Löwdin's projections of the states", "program": "our DFT code", "known_error": "In our tests on 61 crystals, our DFT code and VASP agreed within 0.05 eV on a centre and 1 point on a share nine times in ten, but another choice of orbitals often changes a share by 10 to 60% of itself, and typically moves a centre by 0.1 eV, or by 0.3 for an early metal's d and 0.7 for a metal's p."}, "notes": ["Our DFT code projects the states on free atoms' orbitals, made orthogonal by Löwdin's method, and our own script averages over energy, so counts and shares are approximate.", "A shell's centre is the mean energy of the middle 80% of its filled states, over all its element's atoms, and its marks are the means around their 10% and 90% points. Its count includes its share of the bonds, so a formally empty shell has one too.", "What a shell has below the lowest energy that is counted, as in the 2s bands of N, O and F, is left out, so its count can be short.", "Energies are from the Fermi level, and states are counted down to −12 eV, or −17 for In 5s. A shell may have gaps between its marks, so its centre is a mean and needn't be a level. Weight in a distant band can pull a mark far out, and the centre too.", "Densities of states are of both spins, and are converged to about 5%, except beside narrow peaks and in dips. Those at the Fermi level are averaged over about 0.1 eV, so beside a steep edge they take in its tail.", "The rest of the states lies in shells that aren't named, such as most elements' outer s, or in no orbital, as between the atoms. Most metals' empty p shells aren't projected on, so their neighbours' counts and shares take in part of that weight.", "These states are calculated without spin–orbit coupling, which would split In 5p."], "caution": "The crystal's structure or ground state is in some doubt; see the notes after the results.", "structure": {"cell": {"a": 3.78, "c": 7.525}, "sites": [["Ni", "2e", 0, 0.5, 0.5], ["Ni", "2f", 0, 0.5, 0], ["Ni", "2g", 0, 0, 0.253], ["In", "2h", 0.5, 0.5, 0.263], ["N", "1a", 0, 0, 0]], "relaxed_in": "r²SCAN", "starting_structure": "a calculated one, made by putting other elements into a structure from the Materials Project or the Crystallography Open Database and relaxing it with the learned potential PET-OMat"}, "values": {"filled_shells": {"Ni 3d": {"electrons_per_atom": 8.8, "centre_eV": -1.86, "lower_mark_eV": -3.7, "upper_mark_eV": -0.6}, "In 5s": {"electrons_per_atom": 1.2, "centre_eV": -6.95, "lower_mark_eV": -9.1, "upper_mark_eV": -3.3}, "In 5p": {"electrons_per_atom": 2.4, "centre_eV": -4.0, "lower_mark_eV": -7.4, "upper_mark_eV": -1.8}, "N 2p": {"electrons_per_atom": 4.3, "centre_eV": -6.75, "lower_mark_eV": -8.5, "upper_mark_eV": -2.7}}, "states_at_the_fermi_level_per_eV_per_atom": 0.7, "mean_states_per_eV_per_atom_in_ranges_from_the_fermi_level": {"−1.5 to 0 eV": 1.71, "−0.3 to 0 eV": 1.02, "0 to 0.3 eV": 0.5, "0 to 1.5 eV": 0.36}, "shares_at_the_fermi_level_percent": {"Ni 3d": 81, "N 2p": 7, "In 5p": 6, "In 5s": 2, "the rest": 5}, "states_at_the_fermi_level_per_eV_per_atom_of_its_element": {"Ni 3d": 0.85, "In 5s": 0.059, "In 5p": 0.17, "N 2p": 0.43}}, "ground_state": {"method": "r²SCAN", "program": "our DFT code", "energy_above_hull_meV_per_atom": 38, "magnetic_order": "none"}, "notes_on_the_results": {"notes": ["Within 1.5 eV of the Fermi level the density of states, per eV and atom and averaged over about 0.1 eV, is highest (2.87) at −1.15 eV. It stays above half of that from −2.48 to −0.58 eV, which reaches beyond those 1.5 eV. Within 1.5 eV of the Fermi level it is lowest (0.21) at +1.00 eV.", "The remaining notes are on the crystal's structure and ground state.", "Another structure of this formula, one from Alexandria in space group Fm-3m, lies 22 meV per atom below the crystal."]}, "run_times": {"this_property": ["Our DFT code, r²SCAN single point with density of states (9 atoms, 405 k-points, 2,601-point k-mesh for the density of states): 13 s on 16 vCPUs (AMD EPYC)."]}}